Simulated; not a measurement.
{"defect": "a dangling bond on O, backed by three Hf", "passivant": "CH₃", "place": "2.0 Å into the amorphous HfO₂ from interface 1, monolayer MoS₂ under amorphous HfO₂", "stack": "amorphous HfO₂ on monolayer MoS₂", "series": ["one dangling bond's passivants (at H191, a dangling bond on O, backed by three Hf) in a stack of amorphous HfO₂ on monolayer MoS₂, by the passivant", "CH₃ on the dangling bonds in a stack of amorphous HfO₂ on monolayer MoS₂"], "model": "The clean cell has 198 atoms and is 12.7 × 11.0 Å in the plane. It repeats 6 Å of monolayer MoS₂ and 13 Å of amorphous HfO₂, with no vacuum. The periodic stack alternates unstrained monolayer MoS₂ with amorphous HfO₂, whose outermost O atoms are 11 Å apart, across van der Waals gaps. One S atom has a weak bond of 2.9 Å to an exposed Hf. The oxide's faces have 2.9 hydroxyl groups per nm². The oxide was melted and quenched alone, between flat walls, on the learned potential NEP89, and then annealed on the learned potential PET-MAD, while a restraint kept the film from polarising along the normal. This one was chosen from 8 that r²SCAN+rVV10 relaxed, by their energies, gaps, built-in fields and odd coordinations. r²SCAN+rVV10 aged it by keeping whichever of 252 local disturbances lowered it without ordering the glass further, and relaxed its atoms and its period. It is one model of many possible local structures.", "method": "Plane-wave PAW DFT in our DFT code, with waves that fade out about a cutoff of 510 eV and end at 561, the one k-point (¼, ¼, ¼) and 0.01 eV of Gaussian smearing. The meta-GGA r²SCAN and the screened hybrid HSE06 each relaxed all the atoms, at a fixed lattice. In this stack r²SCAN has rVV10 and HSE06 has D3(BJ), and the others have no dispersion. In the model that corrects for periodic images, the sheet has its bulk crystal's permittivities over one layer's spacing, and a further 0.6 Å of vacuum, with smoothed edges, parts it from the insulator on each side. That width was fitted to the far atoms' potentials in 58 charged states of such stacks with glasses, and in five with h-BN. The learned potential PET-MAD, which knows no charge, relaxed 10 starts of the bare defect and 72 with the passivant, and proposed their forms. Rough neutral single points, and then the relaxed states' orbitals, suggested which charges could be stable with the Fermi level between about -0.8 and 3.7 eV on HSE06's scale below. No charge past ±4 was tried, nor past ±2 in a cell that differs from the clean one only by an O atom or an added H. r²SCAN relaxed the likeliest forms, and any that were built by rule, with the charge +3, +2, +1, 0 or −1 when bare and 0 with the passivant. In each charge that the passivated one held, it also relaxed any new form among the lowest two that another learned potential found from those forms and 32 or more distortions. For the passivated defect that search had two rounds, whose starts and forms are counted together, repeats included. The second had more and other distortions, and handed up to twice as many forms to r²SCAN. HSE06 relaxed the lowest of them, and further starts. Each charge's lowest state was then solved again with a free spin and a search for lower electronic states. A charge counts only if it stays at the defect, and its periodic images are removed by this study's own solution of Komsa and Pasquarello's model for layered dielectrics. The single points are only of the charges that HSE06 holds. So small a cell can't show a shallow level. A layer's band edges are calculated apart, in the same functional on a k-mesh, and lined up by the potential at its inner atoms. They are the bulk material's, and lack a thin layer's confinement, though a monolayer's are those of the lone sheet. A crystal's have r²SCAN's shift from spin–orbit coupling, which nothing else has, and a glass's lie in the tails of its bands. No energy has vibrations or temperature.", "known_errors": "Against 10 measured activation energies of H₂'s reaction with dangling bonds and of the H's loss, with zero-point terms, HSE06 was 0.35 eV off on average (16% of their size). That missed our marks, but beat predicting no change between like cases. The others' mean misses were: HISS 0.36 eV (17%), r²SCAN 0.39 eV (18%). At the Si and Ge of a channel, its barriers counted from H₂ in the gas were on average 0.33 eV too low (21%), and its energies to free an H atom 0.48 eV too high (18%). Some of the measured barriers count from H₂ dissolved in the oxide, which could move that first error by 0.1 eV (6%) either way. Those are all in Si, SiGe, SiC or SiO₂, and no other material's, passivant's or step's energy was checked. r²SCAN's anharmonic X–H stretches were on average 2.6% from 12 measured ones, some of them on free surfaces. That failed our check, as it did no better between like cases than predicting no change. Against 10 measured levels of dangling bonds at Si and SiC under SiO₂, HSE06 was 0.58 eV off on average (28% of the gap). That failed our check, as it did no better between like cases than predicting no change. On Si its +1/0 levels were on average 0.31 eV too low (28%), and its 0/−1 levels 0.13 eV too high (12%). On SiC those of a C adatom over a second-layer C, which may not be the measured centre, were 2.01 eV too high (62%). Against 46 measured levels of main-group defects in bulk crystals, placed in the middle of such stacks' channels, HSE06 gave a value for 43, and was 0.13 eV off on average (7% of the gap). That missed our marks, but beat predicting no change between like cases. Against 24 measured levels of transition metals placed likewise, HSE06 was 0.18 eV off on average (13% of the gap). That passed our check. Against 9 measured levels in insulators, which are less surely assigned, HSE06 gave a value for 7, and was 0.54 eV off on average (8% of the insulator's calculated gap), mostly too low. That missed our marks, but beat predicting no change between like cases. Against 36 measured valence offsets at insulators, HSE06 was 0.73 eV off on average (36% of their size), mostly too low. That missed our marks, but beat predicting no change between like cases. HSE06's isotropic hyperfine couplings were a median of 22% from 9 measured ones. That missed our marks, but beat predicting no change between like cases. A 4×4 k-mesh moved r²SCAN's formation energies of seven defects by up to 0.03 eV (about 1%) in a stack on Si that is 12 Å wide, and a Si vacancy's by 0.18 eV (about 5%) in one of 11 Å. The search for forms had one round unless the method says two, and it can miss a lower one, above all in a glass. After one round, a harder search put some charge over 0.1 eV lower in r²SCAN in 18 of 70 random defects, by 0.55 eV on average (19% of those formation energies) and up to 1.3. After two, a third round did so in 8 of 50 others, by 0.47 eV on average (23% of those formation energies) and up to 1.0. A state with fewer than two unpaired electrons had our DFT code's light search for lower electronic states, and its standard one lowered none of 180 such states. In 139 defects, VASP's r²SCAN levels on the same structures differed by 0.02 eV on average (0.8% of the first layer's HSE06 gap). In 73 cases drawn at random, a wider search from another seed found a passivated form over 0.1 eV lower in r²SCAN for 21, by up to 3.44 eV (74% of its binding energy). In 69 cases, VASP's r²SCAN binding energy on the same structures differed by 0.03 eV on average (0.5%).", "notes": ["The stack was built round an H atom at this site, so a larger passivant may have less room than one that was there as the insulator grew.", "In each charge the search preferred forms in which the passivant stays as a cap on that atom. One with other bonds can be lower.", "Bare: The defect may have further levels in its own layer's wider gap, since a charge whose orbital lies in the bands of monolayer MoS₂ can't be kept on it here.", "Bare: A level within about 1 eV of an edge of amorphous HfO₂ may be that of a carrier which the glass traps by itself, beside the defect.", "With the passivant: No other charge was run, as no form had an orbital at the defect that could take one in that range. This cell can't show a shallow level.", "With the passivant: The defect may have further levels in its own layer's wider gap, since a charge whose orbital lies in the bands of monolayer MoS₂ can't be kept on it here.", "With the passivant: In charge 0 it lies 0.9 Å into the amorphous HfO₂ from interface 1, monolayer MoS₂ under amorphous HfO₂."], "conventions": "Edges, levels and orbitals count from each functional's own valence edge of monolayer MoS₂, where that layer comes nearest to the bare defect. A built-in field makes that edge vary with depth, which moves any energy that changes the charge. A binding energy is what it takes to remove the passivant, and a reaction energy is negative where passivation gives energy off. A solid element has its r²SCAN structure, a dense k-mesh, and no spin unless it's Cr, Mn, Fe, Co or Ni. An energy at an edge or at mid-gap has the Fermi level there in monolayer MoS₂, and each defect in its lowest held charge. Atoms keep their numbers in the clean stack, added ones follow those, and z runs across the layers. Each near atom is at its periodic image nearest the defect, so a bond may cross the cell's edge. An IAO charge is an atom's charge in our DFT code's intrinsic atomic orbitals.", "band_edges_eV": {"HSE06": {"monolayer MoS₂": {"valence": 0.0, "conduction": 2.12}, "amorphous HfO₂": {"valence": -0.83, "conduction": 4.72}}, "HISS": {"monolayer MoS₂": {"valence": 0.0, "conduction": 2.14}, "amorphous HfO₂": {"valence": -1.27, "conduction": 5.09}}, "TASK": {"monolayer MoS₂": {"valence": 0.0, "conduction": 1.76}, "amorphous HfO₂": {"valence": -0.37, "conduction": 4.95}}, "r²SCAN": {"monolayer MoS₂": {"valence": 0.0, "conduction": 1.73}, "amorphous HfO₂": {"valence": -0.43, "conduction": 3.99}}}, "binding_energy_eV": {"against a free CH₃ radical": {"at mid-gap": {"HSE06": 2.45, "HISS": 2.0, "r²SCAN": 1.94}, "at the conduction edge": {"HSE06": 1.39, "HISS": 0.93, "r²SCAN": 1.07}}}, "reaction_energy_at_mid-gap_eV": {"exchanging atoms with graphite and H₂ molecules": {"HSE06": -1.22, "HISS": -1.0, "r²SCAN": -0.75}, "from CH₄, giving off 1/2 H₂": {"HSE06": 0.04, "HISS": 0.45, "r²SCAN": 0.41}}, "effect on the gap of monolayer MoS₂": {"bare, it has a deep level in the gap; with the passivant, it is neutral across the gap": ["HSE06", "HISS", "r²SCAN"]}, "lowest_held_charges_as_the_Fermi_level_rises_through_that_gap": {"passivated": {"HSE06": ["0"], "HISS": ["0"], "r²SCAN": ["0"]}}, "charge_transition_levels_eV": {"passivated": "No deep level was found."}, "agreement_of_the_functionals": {"spread_of_the_binding_energy_at_mid-gap": "0.51 eV, or 21% of HSE06's binding energy", "all_give_the_reaction_with_the_elements_one_sign": true, "all_give_one_effect_on_the_gap": true}, "bare_at_mid-gap_in_HSE06": [{"charge": "−1", "net_spin_moment_mu_B": 0, "atoms": [{"atom": "O155", "bonds_angstrom": {"Hf70": 2.154, "Hf59": 2.154, "Hf53": 2.31}, "bond_angles_degrees": [102.1, 113.3, 134.9], "iao_charge": -0.88, "iao_charge_in_the_clean_stack": -0.85}], "largest_move_of_a_host_atom_angstrom": {"within 5 Å": 0.29, "beyond": 0.15}, "included_correction_for_periodic_images_eV": 0.06}], "passivated_in_HSE06": [{"charge": "0", "net_spin_moment_mu_B": 0, "atoms": [{"atom": "C199", "bonds_angstrom": {"H200": 1.09, "H202": 1.091, "H201": 1.099, "O155": 1.42}, "bond_angles_degrees": [106.7, 106.7, 109.8, 110.1, 110.3, 113.2], "iao_charge": -0.31}, {"atom": "H200", "bonds_angstrom": {"C199": 1.09}, "iao_charge": 0.18}, {"atom": "H201", "bonds_angstrom": {"C199": 1.099}, "iao_charge": 0.18}, {"atom": "H202", "bonds_angstrom": {"C199": 1.091}, "iao_charge": 0.13}, {"atom": "O155", "bonds_angstrom": {"C199": 1.42, "Hf59": 2.309, "Hf70": 2.414, "Hf53": 2.502}, "bond_angles_degrees": [97.1, 98.9, 101.3, 103.3, 114.7, 134.9], "iao_charge": -0.65, "iao_charge_in_the_clean_stack": -0.85}], "new_bonds_angstrom": {"O155–C199": 1.42, "C199–H200": 1.09, "C199–H201": 1.1, "C199–H202": 1.09}, "largest_move_of_a_host_atom_angstrom": {"within 5 Å": 0.5, "beyond": 0.44}, "included_correction_for_periodic_images_eV": 0.0, "near_atoms_angstrom": {"C199": [0.0, 0.03, -0.04], "H202": [-0.68, -0.39, -0.78], "H200": [1.0, 0.14, -0.46], "H201": [-0.36, 1.04, 0.19], "O155": [0.04, -0.82, 1.1], "Hf59": [0.64, 0.8, 2.63], "S33": [0.27, 1.01, -2.65], "O99": [2.07, 1.41, 1.39], "Hf70": [1.79, -2.39, 0.56], "O120": [-1.5, 0.79, 2.56], "Hf53": [-2.39, -1.0, 1.66], "H194": [-2.65, 1.87, 0.39], "O128": [3.11, -1.0, 0.3], "S18": [-1.32, -1.81, -2.59], "O121": [-2.2, 2.72, 0.51], "S30": [1.85, -1.82, -2.56], "O183": [-3.62, 0.3, 0.76], "O167": [0.13, 2.83, 2.42], "O137": [0.18, -3.73, 0.3], "O157": [-1.48, -2.92, 2.23], "S21": [-2.88, 0.95, -2.56], "O126": [1.54, -2.91, 2.44], "O180": [-0.41, -0.95, 4.02], "O132": [2.16, -0.4, 3.58], "S4": [3.44, 0.96, -2.55]}}], "hydrogen's_vibrations_in_r²SCAN": {"charge": "0", "stretches_with_only_that_bond's_atoms_moving_per_cm": [{"bond": "C199–H202", "length_angstrom": 1.094, "with_H": {"harmonic": 3020, "anharmonic_fundamental": 2889}, "with_D": {"harmonic": 2217, "anharmonic_fundamental": 2147}}]}, "higher_forms_with_the_passivant": {"charge 0": {"HSE06": [{"eV_higher": 0.07, "net_spin_moment_mu_B": 0, "new_bonds_angstrom": {"Hf52–O143": 2.53, "Hf53–H202": 2.3, "Hf58–O159": 2.52, "O155–C199": 1.38, "C199–H200": 1.09, "C199–H201": 1.1, "C199–H202": 1.11}, "broken_bonds_angstrom": {"Hf53–O155": 3.18}}], "r²SCAN": [{"eV_higher": 0.06, "net_spin_moment_mu_B": 0, "new_bonds_angstrom": {"O155–C199": 1.43, "C199–H200": 1.09, "C199–H201": 1.1, "C199–H202": 1.09}}]}}, "run_times": ["r²SCAN relaxation in our DFT code, 8 runs (197 to 198 atoms): 98 to 1,019 s each on 16 vCPUs (AMD EPYC).", "search of the defect's forms with the learned potential PET-MAD, 3 runs (197 to 201 atoms): 122 to 408 s each on 16 vCPUs (AMD EPYC, Intel Xeon).", "r²SCAN single point with a search for lower states in our DFT code, 3 runs (197 to 198 atoms): 278 to 454 s each on 16 vCPUs (AMD EPYC).", "r²SCAN rough single points on the proposed forms in our DFT code, 8 runs (197 to 201 atoms): 50 to 323 s each on 16 vCPUs (AMD EPYC, AMD EPYC 9755, Intel Xeon 6975P-C, Intel Xeon Platinum 8259CL).", "HSE06 relaxation in our DFT code (198 atoms): 648 s on 16 vCPUs (AMD EPYC).", "HSE06 single point with a search for lower states in our DFT code, 3 runs (197 to 198 atoms): 53 to 58 s each on one H200.", "HSE06 relaxation in our DFT code, 2 runs (197 atoms): 32 to 43 s each on one H200.", "HSE06 relaxation in our DFT code, 3 runs (197 to 201 atoms): 23 to 28 s each on one H100.", "HISS single point with a search for lower states in our DFT code, 2 runs (197 atoms): 81 to 85 s each on one H200.", "HISS single point with a search for lower states in our DFT code, 2 runs (198 to 201 atoms): 83 to 92 s each on one H100.", "TASK single point with a search for lower states in our DFT code, 3 runs (197 to 198 atoms): 251 to 605 s each on 16 vCPUs (AMD EPYC).", "r²SCAN relaxation in our DFT code, 11 runs (198 to 201 atoms): 16 to 33 s each on one H100.", "relaxations with a learned potential, and not DFT, 2 runs (201 atoms): 12 to 28 s each on one shared H100.", "r²SCAN single point with a search for lower states in our DFT code (201 atoms): 35 s on one H100.", "HSE06 single point with a search for lower states in our DFT code (201 atoms): 58 s on one H100.", "r²SCAN displacements of hydrogen in our DFT code (201 atoms): 449 s on 16 vCPUs (Intel Xeon 6975P-C)."]}